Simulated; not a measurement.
{"formula": "Ba2PdAg2", "space_group": "C2/m", "property": "Bader charges", "method": {"name": "r²SCAN, with Bader's analysis of the density", "program": "our DFT code", "known_error": "In our tests on over 100 crystals, our DFT code's and VASP's mean charges of an element differed by 0.01 e in the median, and by about 0.3 e at most, in perchlorates, where our DFT code's match a calculation with all the electrons."}, "notes": ["Sites are numbered by element in the order of the structure's list, and are given only where an element's atoms differ by 0.05 e or more.", "A Bader charge is not an oxidation state: in a salt it's usually smaller, and in an alloy it also counts how the atoms share the space.", "Our own script averages the atoms' charges, and gives any maximum of the density on a bond between two like atoms of a non-metal or metalloid to those atoms.", "Electrons between the atoms, as in an electride, count as an atom's unless the density has a maximum there."], "structure": {"cell": {"a": 12.084, "b": 4.606, "c": 12.596, "beta": 117.39}, "sites": [["Ba", "4i", 0.0867, 0, 0.3835], ["Ba", "4i", 0.301, 0, 0.8643], ["Pd", "4i", 0.4264, 0, 0.1885], ["Ag", "4i", 0.0407, 0, 0.9141], ["Ag", "4i", 0.3812, 0, 0.3856]], "relaxed_in": "r²SCAN", "starting_structure": "a calculated one from the Alexandria database"}, "values": {"mean_charges_e": {"Ba": 1.22, "Pd": -0.97, "Ag": -0.74}, "charges_of_unlike_sites_e": {"Ba1": 1.17, "Ba2": 1.27, "Ag1": -0.57, "Ag2": -0.91}, "mean_basin_volumes_Å3": {"Ba": 30.3, "Pd": 30.1, "Ag": 32.4}}, "ground_state": {"method": "r²SCAN", "program": "our DFT code", "energy_above_hull_meV_per_atom": 32, "magnetic_order": "none"}, "run_times": {"this_property": ["Our DFT code, r²SCAN single point with Bader charges (10 atoms, 384 k-points): 26 s on 16 vCPUs (AMD EPYC)."]}}